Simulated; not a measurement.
{"formula": "Hf5Rh4Cu", "space_group": "P4/mmm", "property": "plasma frequency and Fermi velocity", "method": {"name": "r²SCAN", "program": "The DFT code and BoltzTraP2 26.3.1", "known_error": "In our tests on 28 metals, its plasma frequencies missed the measured ones by 13% in the median and were mostly too high, most of all in the magnets Fe and FeSn, at 1.7 and 2.6 times the measured."}, "notes": ["BoltzTraP2 interpolated the bands from 1890 irreducible k-points. The sums over the Fermi surface are at 300 K, without spin–orbit coupling. The plasma frequency is Drude's, unscreened. All electrons are taken to have one mean free path λ, which isn't calculated. Correlations that make electrons heavier are left out."], "structure": {"cell": {"a": 3.281, "c": 15.908}, "sites": [["Hf", "1a", 0, 0, 0], ["Hf", "2g", 0, 0, 0.2007], ["Hf", "2g", 0, 0, 0.401], ["Rh", "2h", 0.5, 0.5, 0.0991], ["Rh", "2h", 0.5, 0.5, 0.2986], ["Cu", "1d", 0.5, 0.5, 0.5]], "relaxed_in": "r²SCAN", "starting_structure": "a calculated one from the Alexandria database"}, "values": {"plasma_frequency_eV": 5.16, "rms_fermi_velocity_1e5_m_per_s": 4.67, "resistivity_times_mean_free_path_1e-16_ohm_m2": 9.16, "lowest_plasma_frequency_eV": 3.11, "highest_plasma_frequency_eV": 5.93, "resistivity_times_mean_free_path_along_best_axis_1e-16_ohm_m2": 6.97, "resistivity_times_mean_free_path_along_worst_axis_1e-16_ohm_m2": 24.6}, "ground_state": {"method": "r²SCAN", "program": "dft", "energy_above_hull_meV_per_atom": 58, "magnetic_order": "none"}, "notes_on_the_results": {"notes": ["The plasma frequency is 5.93 eV in the ab plane and 3.11 along c, with a root mean square of 5.16. On their own k-mesh, these sums have 0.80 states per eV and atom at the Fermi level.", "The resistivity times λ is 6.97 × 10⁻¹⁶ Ω m² in the ab plane and 24.6 along c, with a harmonic mean of 9.16."]}, "run_times": {"this_property": ["r²SCAN single point with band energies (10 atoms, 288 k-points, bands at 56 k-points): 39 s on 4 vCPUs (Intel Xeon).", "r²SCAN single point with band energies, 9 runs (10 atoms, 288 k-points): from 11 s (bands at 128 k-points) to 84 s (bands at 320 k-points) on 16 vCPUs, summing to 4.6 min.", "BoltzTraP2, band interpolation and Boltzmann transport, 5 runs (10 atoms, 10 bands): from 5 s (128 irreducible k-points) to 25 s (1,890 irreducible k-points) on 4 vCPUs (AMD EPYC), summing to 51 s.", "Together these used 79 vCPU-minutes."]}}